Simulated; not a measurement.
{"formula": "V3Ni12Al", "space_group": "P-6m2", "property": "electric field gradients and quadrupole couplings", "method": {"name": "r²SCAN", "program": "our DFT code", "known_error": "In our tests on 74 crystals, none a known magnet or with a U, 83 quadrupole couplings lay typically 10% from the measured ones, but small ones can be far off, and in four salts with nearly degenerate d orbitals Fe's Mössbauer splittings were mostly 1.6 to 3 times too large."}, "notes": ["The gradients are for atoms at rest. Vzz is the tensor's principal value of largest size. A coupling is the size of eQVzz/h, for the isotope's tabulated quadrupole moment Q (Stone, IAEA, INDC(NDS)-0833, 2021). A site's number counts its element's sites in the structure's order.", "The gradients are those of the magnetic state, whose order, uneven filling of the orbitals or slight distortion can give a site a gradient or an asymmetry that the structure's symmetry forbids. Where it makes a site's atoms differ, the largest is given. An NQR line leaves out the hyperfine field of that order, which would split it.", "The remaining notes are on the crystal's structure and ground state.", "r²SCAN can give a metal moments that are too large, or that the real one lacks, and can choose the wrong order."], "caution": "Some of these results are doubtful; see the notes after them.", "structure": {"cell": {"a": 4.97, "c": 8.142}, "sites": [["V", "1a", 0, 0, 0], ["V", "2h", "1/3", "2/3", 0.2509], ["Ni", "3j", 0.5017, 0.4983, 0], ["Ni", "3k", 0.165, 0.835, 0.5], ["Ni", "6n", 0.8351, 0.1649, 0.2473], ["Al", "1f", "2/3", "1/3", 0.5]], "relaxed_in": "r²SCAN", "starting_structure": "a calculated one, made by putting other elements into a structure from the Materials Project or the Crystallography Open Database and relaxing it with the learned potential PET-OMat"}, "values": {"sites": {"V1": {"Vzz_1e21_V_per_m2": -0.59, "asymmetry": 0.0, "isotope": "51V", "quadrupole_coupling_size_MHz": 0.748, "highest_NQR_line_MHz": 0.16}, "V2": {"Vzz_1e21_V_per_m2": -2.31, "asymmetry": 0.0, "isotope": "51V", "quadrupole_coupling_size_MHz": 2.91, "highest_NQR_line_MHz": 0.623}, "Ni1": {"Vzz_1e21_V_per_m2": 3.11, "asymmetry": 0.18, "isotope": "61Ni", "quadrupole_coupling_size_MHz": 12.2, "highest_NQR_line_MHz": 6.12}, "Ni2": {"Vzz_1e21_V_per_m2": -1.51, "asymmetry": 0.01, "isotope": "61Ni", "quadrupole_coupling_size_MHz": 5.91, "highest_NQR_line_MHz": 2.96}, "Ni3": {"Vzz_1e21_V_per_m2": -3.38, "asymmetry": 0.08, "isotope": "61Ni", "quadrupole_coupling_size_MHz": 13.2, "highest_NQR_line_MHz": 6.63}, "Al": {"Vzz_1e21_V_per_m2": 0.61, "asymmetry": 0.0, "Vzz_axis": "along c", "isotope": "27Al", "quadrupole_coupling_size_MHz": 2.17, "highest_NQR_line_MHz": 0.652}}}, "ground_state": {"method": "r²SCAN", "program": "our DFT code", "energy_above_hull_meV_per_atom": 13, "magnetic_order": "ferromagnetic"}, "notes_on_the_results": {"notes": ["By Löwdin's projections, Al's p orbital along the axis of Vzz holds 0.90 electrons, and the two across it 0.92 each on average. These counts move charge from anions to cations, so they compare only between sites with like neighbours, and to about 0.03 electron. In our tests an imbalance of under 0.2 electron followed the gradient poorly.", "The gradient at Ni1, Ni2 and Ni3 is less sure than the known error says. In our repeats of gradients over 0.3 × 10²¹ V/m² that passed our other checks, our DFT code's and VASP's sizes differed by over a quarter at 17 of 48 sites of Ni and 12 of 44 of Ir, against 4% of all others.", "At V1, V2, Ni1, Ni2 and Ni3, a coarser mesh of k-points may change the gradient by up to a quarter, or by 0.04 × 10²¹ V/m² where it is small."]}, "run_times": {"this_property": ["Our DFT code, r²SCAN single point with electric field gradients, 2 runs (16 atoms, spin-polarised): 79 s (600 k-points) and 2.7 min (1,352 k-points) on 16 vCPUs (AMD EPYC).", "Our DFT code, r²SCAN single point (16 atoms, 600 k-points, spin-polarised): 1.7 min on 16 vCPUs (AMD EPYC).", "Together these used 91 vCPU-minutes."]}}